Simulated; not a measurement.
{"formula": "Tl3O(OH)", "space_group": "C2/m", "property": "orbital make-up of the electronic states", "method": {"name": "r²SCAN+rVV10, with Löwdin's projections of the states", "program": "our DFT code", "known_error": "In our tests on 61 crystals, our DFT code and VASP agreed within 0.05 eV on a centre and 1 point on a share nine times in ten, but another choice of orbitals often changes a share by 10 to 60% of itself, and typically moves a centre by 0.1 eV, or by 0.3 for an early metal's d and 0.7 for a metal's p."}, "notes": ["Our DFT code projects the states on free atoms' orbitals, made orthogonal by Löwdin's method, and our own script averages over energy, so counts and shares are approximate.", "A shell's centre is the mean energy of the middle 80% of its filled states, over all its element's atoms, and its marks are the means around their 10% and 90% points. Its count includes its share of the bonds, so a formally empty shell has one too.", "What a shell has below the lowest energy that is counted, as in the 2s bands of N, O and F, is left out, so its count can be short.", "Energies are from the valence-band top, and states are counted down to −12 eV, or −17 for Tl 6s. A shell may have gaps between its marks, so its centre is a mean and needn't be a level. Weight in a distant band can pull a mark far out, and the centre too.", "The shares of the highest filled and the lowest empty state are means over any states that are degenerate with them. Those within 0.3 eV can differ, since a flatter band nearby can outweigh that state.", "The rest of the states lies in shells that aren't named, such as most elements' outer s, or in no orbital, as between the atoms.", "These states are calculated without spin–orbit coupling, which would split Tl 6p."], "caution": "The crystal's structure or ground state is in some doubt; see the notes after the results.", "structure": {"cell": {"a": 21.608, "b": 3.536, "c": 6.962, "beta": 111.46}, "sites": [["Tl", "4i", 0.071, 0, 0.1862], ["Tl", "4i", 0.2347, 0, 0.2289], ["Tl", "4i", 0.4252, 0, 0.2836], ["O", "4i", 0.197, 0, 0.5378], ["O", "4i", 0.4613, 0, 0.6466], ["H", "4i", 0.1577, 0, 0.5729]], "relaxed_in": "r²SCAN+rVV10", "starting_structure": "a calculated one from the Alexandria database"}, "values": {"filled_shells": {"Tl 6s": {"electrons_per_atom": 1.6, "centre_eV": -4.19, "lower_mark_eV": -6.5, "upper_mark_eV": -0.7}, "Tl 6p": {"electrons_per_atom": 0.9, "centre_eV": -2.94, "lower_mark_eV": -6.6, "upper_mark_eV": -0.7}, "O 2p": {"electrons_per_atom": 4.9, "centre_eV": -3.05, "lower_mark_eV": -6.8, "upper_mark_eV": -0.8}, "H 1s": {"electrons_per_atom": 0.3, "centre_eV": -6.54, "lower_mark_eV": -8.3, "upper_mark_eV": -4.8}}, "shares_within_0.3_eV_of_the_valence_band_top_percent": {"O 2p": 50, "Tl 6s": 32, "Tl 6p": 16, "the rest": 2}, "shares_within_0.3_eV_of_the_conduction_band_bottom_percent": {"Tl 6p": 81, "Tl 6s": 9, "O 2p": 6, "H 1s": 1, "the rest": 3}, "shares_of_the_highest_filled_state_percent": {"O 2p": 43, "Tl 6s": 41, "Tl 6p": 15, "the rest": 2}, "shares_of_the_lowest_empty_state_percent": {"Tl 6p": 78, "Tl 6s": 9, "O 2p": 8, "H 1s": 1, "the rest": 4}}, "ground_state": {"method": "r²SCAN+rVV10", "program": "our DFT code", "energy_above_hull_meV_per_atom": 62, "magnetic_order": "none"}, "notes_on_the_results": {"notes": ["The remaining notes are on the crystal's structure and ground state.", "At its size, the gap in r²SCAN+rVV10 is typically 20 to 40% too narrow, by our tests, and can be under half the real one."]}, "run_times": {"this_property": ["Our DFT code, r²SCAN+rVV10 single point with density of states (12 atoms, 405 k-points, 2,304-point k-mesh for the density of states): 82 s on 16 vCPUs (Intel Xeon)."]}}